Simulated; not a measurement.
{"formula": "Sr2Ir3PtAs4", "space_group": "P-4m2", "property": "magnetic ground state among collinear orders", "method": {"name": "r²SCAN", "program": "dft", "known_error": "On metals with no moment on V to Ni or in an f shell in our tests, it told rightly whether a magnet has a net moment or is an antiferromagnet in 4 of 7, gave moments to 7 of 18 that have no magnetic order, and made weak magnets' moments several times too large. Its competing phases and elements may have used any of our builds. Put on one zero, their energies agreed within 0.13 meV per atom in nine of ten, but about one magnetic run in fifty ended in another state."}, "notes": ["The moments are spins alone, and a site's is that within a sphere whose radius is about 0.4 of its atom's shortest bond.", "A label such as Ir1 counts that element's sites, in the structure's order.", "The values with spin–orbit coupling rest on a further run, with no atom moved and the spins started along c. All the others leave it out."], "caution": "Some of these results are doubtful; see the notes after them.", "values": {"magnetic_order": "antiferromagnetic", "kind_of_order_is_decided_in_this_method": false, "net_moment_μB_per_formula_unit": 0.0, "site_moments_μB": {"Ir1": [0.3, -0.3]}, "with_spin_orbit": {"sizes_of_spin_moments_μB": {"Ir": 0.0}}, "without_it_on_the_same_k_points": {"sizes_of_spin_moments_μB": {"Ir": {"from": 0.0, "to": 0.32}}}, "list_of_orders": [{"order": "the ground state's order (spins opposed in all of the Ir1–Ir1 pairs at 4.40 Å and none at 9.87 Å)", "energy_meV_per_magnetic_atom": -4.4}, {"order": "spins opposed in all of the Ir1–Ir1 pairs at 4.40 Å and all at 9.87 Å", "energy_meV_per_magnetic_atom": -3.2}, {"order": "parallel spins (0.1 μB on Pt)", "energy_meV_per_magnetic_atom": 0}, {"order": "spins opposed in none of the Ir1–Ir1 pairs at 4.40 Å and all at 9.87 Å (0.2 μB on Pt)", "energy_meV_per_magnetic_atom": 0.6}]}, "structure": {"cell": {"a": 4.4, "c": 9.875}, "sites": [["Sr", "2g", 0, 0.5, 0.2572], ["Ir", "1a", 0, 0, 0], ["Ir", "2g", 0, 0.5, 0.6134], ["Pt", "1b", 0.5, 0.5, 0], ["As", "1c", 0.5, 0.5, 0.5], ["As", "1d", 0, 0, 0.5], ["As", "2g", 0, 0.5, 0.8634]], "relaxed_in": "r²SCAN", "starting_structure": "a calculated one from the Alexandria database"}, "ground_state": {"method": "r²SCAN", "program": "dft", "energy_above_hull_meV_per_atom": 110}, "notes_on_the_results": {"notes": ["By their coarse meshes of k-points, the list's energies can be several meV off.", "The magnetic order is undecided, since the lowest states are too close to rank with confidence. One of them has a net moment of 0.4 μB per formula unit, and the values are for another. Spins are opposed in all of the Ir1–Ir1 pairs at 4.40 Å and in none at 6.22 Å. The spins form alternating (110) layers, 3.1 Å apart. DFT often gives a metal weak moments that the real one lacks, so this one's may not be real.", "This is the lowest state found from eight collinear starts. The list's distances and energies, per magnetic atom, are from rougher runs with fewer k-points, on the structure relaxed from parallel spins. With the full k-points, and relaxed only where that promised a gain, this state lies 1.1 meV per magnetic atom below parallel spins. Relaxing this order promised next to no gain, so its structure is the one to which the parallel start relaxed. The list leaves out further states, from +2.5 up. The atoms that count as magnetic here are 1/3 of the Ir.", "The moments vanish in a run with spin–orbit coupling, so the magnetic order that is given may exist only without it."]}}